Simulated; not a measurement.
{"material": "amorphous Ga₁₁Te₈₉", "family": "selector and phase-change alloys", "design": {"base": "Te", "second": "Ga", "second_percent": 11, "third": null, "third_percent": 0, "fourth": null, "fourth_percent": 0}, "nominal_atomic_percent": {"Ga": 11.0, "Te": 89.0}, "method": "A learned potential (a NEP) made 4 melts of about 100 atoms at 1400 K. The DFT code then cooled them on r²SCAN+rVV10's own forces, from 1200 to 300 K at 14 K/ps under 0.3 GPa, at Γ, with large-core PAW datasets, a cutoff of 300 eV, a smearing of 0.15 eV, steps of 12 fs and a loose convergence of the electrons. It then relaxed the atoms and the volume at 0 K, with its usual datasets. The load was chosen to bring six trial glasses near their measured densities when a learned potential cooled them. So fast a quench leaves more disorder than a real glass has, and the composition may really crystallise or unmix. The DFT code calculated the cells in r²SCAN+rVV10 at Γ, without spin. A cell counts as relaxed if no force is over 0.15 eV/Å. A learned potential proposes how the ions follow a strain or a field, and directions in which it slides are pinned. That can leave one cell's modulus a fifth too high. The moduli are Voigt's averages, an upper bound. Neighbours are counted within 0.4 Å of the sum of their covalent radii but not across four-membered rings, and their means are over the atoms. The mean bond length averages each kind of bond's median. The formation energy is from the elements' crystals, in the same build and at the same cutoff but on their own k-meshes, with no correction. The electrons' responses are plain r²SCAN's. ε∞ and the Born charges are by perturbation theory, on a shifted 2×2×2 mesh. The spectrum is the DFT code's, of independent electrons on a 2×2×2 mesh, with the empty bands raised by HSE06's shift. Tauc's line is fitted where α is 100,000 to 400,000 per cm. The index is at 1550 nm, from that spectrum alone. The index leaves out the defects' absorption, below the Tauc gap or under 0.25 eV in r²SCAN. From that cut up to the foot of the range of Tauc's fit, or to 0.2 eV above the cut if that is higher, ε₂ is capped by a curve of Tauc's form, (1 − cut/E)², which is scaled to meet the spectrum there, so that ε₂ falls to zero with no step. That shape is a choice. The index's standard error holds the cut and the cap still. A nearly gapless cell's index can be a fifth from the others'. The gap between a cell's HSE06 levels is left out where its gap at Γ in r²SCAN+rVV10 is under 0.25 eV, as such a cell may have a lower state with spin. In plain r²SCAN the mean gap of the cells whose HSE06 gaps are given is 0.58 eV at Γ, but 0.35 eV on the spectrum's mesh, so a gap at Γ can overstate a cell's band gap.", "check_against_measurements": "None of these values has been checked against measurements.", "density_g_per_cm3": {"mean": 5.556, "standard_error": 0.024, "cells": 4}, "youngs_modulus_gpa": null, "refractive_index": {"mean": 4.544, "standard_error": 0.122, "cells": 4}, "static_dielectric_constant": {"mean": 34.078, "standard_error": 4.332, "cells": 2}, "tauc_gap_ev": {"mean": 0.662, "standard_error": 0.062, "cells": 4}, "mean_coordination": {"mean": 2.547, "standard_error": 0.038, "cells": 4}, "mean_bond_length_angstrom": {"mean": 2.777, "standard_error": 0.012, "cells": 4}, "formation_energy_ev_per_atom": {"mean": 0.004, "standard_error": 0.004, "cells": 4}, "reuss_lower_bound_on_youngs_modulus_gpa": null, "neighbours": {"Ga": {"Te": {"number": 4.0, "median_distance_angstrom": 2.638}}, "Te": {"Ga": {"number": 0.492, "median_distance_angstrom": 2.638}, "Te": {"number": 1.877, "median_distance_angstrom": 2.85}}}, "spectrum": {"note": "Near and below the gap it includes the defect states that so fast a quench leaves. There one cell's transition can dominate, and so coarse a mesh can exaggerate it.", "photon_energy_ev": [0.2, 0.7, 1.2, 1.7, 2.2, 2.7, 3.2, 3.7], "epsilon_2": [0.0, 4.089, 8.842, 15.156, 19.328, 18.257, 14.913, 10.886]}, "each_cells_hse06_gap_between_levels_at_gamma_ev": [0.881, 0.567, 1.009, null], "hse06_shift_of_the_spectrum_ev": 0.306, "each_cells_refractive_index": [4.405, 4.874, 4.567, 4.324], "notes_on_the_results": {"why_null": "Values of youngs_modulus_gpa and reuss_lower_bound_on_youngs_modulus_gpa that aren't known to be sound are left out.", "remarks": ["Cell 2 gave no response to a field. Its gap in r²SCAN is under 0.25 eV, at Γ or on a 2×2×2 mesh, which is too narrow for a response to a field.", "Cell 4 gave no response to a field. Its gap in r²SCAN is under 0.25 eV, at Γ or on a 2×2×2 mesh, which is too narrow for a response to a field.", "HSE06's highest filled and lowest empty levels at Γ may be a defect's.", "HSE06's shift is how much further apart it puts the six levels on each side of the gap, on average, than r²SCAN does.", "Tauc's line is fitted to the cells' mean r²SCAN spectrum of independent electrons, raised by HSE06's shift, where α is 100,000 to 400,000 cm⁻¹.", "The cells that have a spectrum have a mean density of 5.556 g/cm³.", "These cells' mean spectrum absorbs at the index's wavelength (α is about 40,000 cm⁻¹, before any cap), so that figure is the real part.", "The index depends on the place and the shape of its cut. With a linear ramp from 0.2 eV below the cut to 0.2 eV above it, in place of the cap, it would be 4.503."]}, "run_times": ["melt and quench on a learned NEP in LAMMPS, and an anneal on PET-MAD-S 1.6, of which only 4 hot melts are used here, 6 runs (97 to 104 atoms): 661 to 876 s each on 4 vCPUs (AMD EPYC).", "r²SCAN+rVV10 dynamics in the DFT code, for one of a quench's four stages, 16 runs (97 to 104 atoms): 155 to 258 s each on one H100.", "r²SCAN+rVV10 relaxation, 4 runs (97 to 104 atoms): 103 to 271 s each on 8 vCPUs (AMD EPYC).", "r²SCAN optical spectrum and HSE06 levels in the DFT code, 4 runs (97 to 104 atoms): 267 to 502 s each on 16 vCPUs (Intel Xeon).", "r²SCAN+rVV10 elastic constants in the DFT code, with the ions' moves proposed by the learned potential PET-MAD-S 1.6, 4 runs (97 to 104 atoms): 179 to 303 s each on 16 vCPUs (AMD EPYC, Intel Xeon).", "r²SCAN response to a field in the DFT code, 2 runs (103 to 104 atoms): 25 to 42 s each on one H100.", "r²SCAN+rVV10 force constants in the DFT code, along moves proposed by the learned potential PET-MAD-S 1.6, 2 runs (103 to 104 atoms): 108 to 155 s each on 16 vCPUs (AMD EPYC)."]}